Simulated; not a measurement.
{"material": "amorphous SiO₂/largely crystalline HfO₂ with an oxide layer of 75% Ti and 25% Eu", "family": "dipole layers between amorphous silica and largely crystalline hafnia", "design": {"dopant": "Eu", "codopant": "Ti", "share": 75}, "added_cations_1e14_per_cm2": {"Eu": 1.81, "Ti": 5.44}, "method": "Learned potentials made this structure. NEP89 quenched the two films, and PET-MAD relaxed them, and then, with every mass set to 25 u, melted the middle of the stack at 5000 K, held it at 3200 K for 4.5 ps, cooled it to 1400 K in 9 ps and then to 100 K, and relaxed it. r²SCAN in VASP at 420 eV (PAW, Γ point, dipole correction) then relaxed it for up to 12 steps, towards 0.12 eV/Å. Atoms tagged 0 stayed where the potentials put them, and those tagged 2 moved as one body. A threshold shift is the vacuum step of a blank, which is the same stack with a layer of HfO₂, less this stack's. The learned potential is poor for open 4f shells, so it melted Y in place of Eu, and only the DFT relaxation tells the two apart. There Eu is trivalent, with its 4f electrons held in the core, so their levels are left out of the gap. Our DFT code has no PAW file of Eu, Gd or Yb with 4f in the core, so VASP calculated these cells. The undoped ones are our DFT code's.", "check_against_measurements": "This method missed its check: for six elements, differences between mean shifts were 0.32 V off, where 0.25 was allowed and predicting no change gives 0.44. That supports a large change's direction, and not its size. The other quantities are unchecked. No measured shift was compared for Eu. Measured with Ti alone, in other stacks: about +0.25 V for 1 nm of its oxide (Maeng et al., Applied Physics Letters 96, 082905, 2010).", "limits": "There is no silicon channel, gate metal or fixed charge, and the layer was put at the interface by hand. The potentials have no explicit long-range electrostatics. PET-MAD's energies favour large dipoles more than r²SCAN's do, so it probably exaggerates differences between layers. The slab's free faces can set its gap. The melt's height is fixed by an assumed volume for each oxide, which the added thickness mostly repeats.", "note": "This is one small glass. Its step scatters from glass to glass by 0.6 to 1.2 V, depending on the layer, so only the mean of many is a prediction. A state's shares are of its weight inside VASP's PAW spheres, and another division would give other shares.", "zero_of_the_shifts": "The blank only adds HfO₂ to HfO₂, which should shift nothing, yet its vacuum step lies 0.26 ± 0.05 V from that of the stack with no layer, for an unknown cause. So the zero of these shifts is unsure by about that much, and those from the blank were mostly more negative than the measured ones. This layer's mean shift is negative from the blank and positive from the stack with no layer, so the calculation doesn't show which way it moves a threshold.", "threshold_shift_of_all_cells_V": {"mean": -0.197, "standard_error": 0.057, "cells": 125, "mean_from_the_stack_with_no_layer": 0.061}, "r2SCAN": {"vacuum_step_hafnia_less_silica_eV": -1.824, "slab_gap_eV": 3.248, "highest_filled_state_shares": {"O": 0.87, "Si": 0.0, "Hf": 0.02, "Ti": 0.01, "Eu": 0.11}, "lowest_empty_state_shares": {"O": 0.07, "Si": 0.0, "Hf": 0.03, "Ti": 0.89, "Eu": 0.01}, "threshold_shift_V": -0.03, "largest_force_left_eV_per_angstrom": 0.1, "dopants": {"Eu": {"effective_coordination_number": 6.0, "oxygen_bond_angstrom": 2.352, "share_of_its_oxygens_on_Si": 0.25, "share_of_its_oxygens_on_Hf": 0.75}, "Ti": {"effective_coordination_number": 4.22, "oxygen_bond_angstrom": 1.858, "share_of_its_oxygens_on_Si": 0.45, "share_of_its_oxygens_on_Hf": 0.41}}, "Si_O_Si_bridges": 40, "oxygens_on_one_Si": 16, "O_O_bonds": 0}, "structure_from_the_learned_potentials": {"cell_angstrom": [10.5, 10.5, 29.0], "elements": "O O O O O O O O O O Si O O Si O Si O Si Si Si O O Si O Si Si O O O O O O O O O Si Si Si Si O O O O Si Si Si Si O O O O O O Si O Si Si Si O Si Si O O O Si O O O O O O O Hf O O Hf O O O Hf Hf O Hf O Hf Hf Hf Hf O Hf O O Hf O O O Hf Hf Hf O O O O O O O O O O O O Hf Hf O Hf Hf O O O Hf O O Hf O O O O O Hf O O O O O O Hf O O Hf O O O O Hf Ti O O O O O O Ti O O Ti O O Ti Eu Ti Eu Ti O O O O O", "tags": "00000010100110011001011100111000000101111111001101010010101110101011111111121122221111221121212211222221111222121122121111112121212212212211222211111111111111111111111", "positions_angstrom": [[5.554, 1.892, 6.209], [6.562, 4.452, 5.701], [10.26, 9.547, 7.646], [0.335, 1.472, 8.765], [4.855, 10.169, 7.573], [3.696, 0.195, 5.233], [1.664, 3.44, 16.509], [0.95, 10.071, 5.32], [1.12, 7.601, 10.743], [6.982, 8.707, 7.674], [5.445, 3.518, 6.503], [0.759, 5.535, 15.021], [5.491, 4.855, 13.0], [2.313, 3.588, 6.137], [0.058, 5.784, 7.912], [4.508, 6.435, 9.788], [1.503, 5.364, 11.777], [0.138, 5.9, 6.297], [1.889, 1.726, 8.369], [4.725, 6.261, 12.931], [4.656, 7.613, 8.478], [9.679, 5.995, 10.506], [0.344, 6.459, 11.532], [8.442, 4.137, 9.356], [2.177, 0.62, 5.693], [10.296, 10.442, 8.975], [3.125, 1.649, 18.012], [7.325, 2.342, 14.178], [9.306, 1.777, 12.322], [8.821, 9.131, 5.616], [3.919, 3.954, 6.045], [5.776, 3.847, 8.093], [0.394, 7.495, 5.948], [2.238, 0.575, 7.301], [6.264, 9.827, 5.433], [5.837, 0.394, 10.934], [7.304, 8.705, 6.061], [3.423, 2.022, 11.023], [9.924, 4.972, 9.26], [5.718, 7.532, 13.292], [9.101, 10.479, 10.03], [5.96, 5.632, 9.837], [4.283, 6.721, 11.394], [2.157, 4.681, 10.445], [7.601, 5.665, 6.143], [6.919, 4.729, 8.897], [8.623, 0.563, 11.48], [0.57, 9.472, 12.499], [7.612, 5.646, 7.766], [3.135, 5.581, 9.454], [9.173, 5.46, 5.696], [8.428, 9.758, 12.451], [2.057, 3.175, 7.684], [10.387, 9.056, 6.104], [1.063, 9.888, 9.837], [5.102, 0.3, 6.089], [7.243, 5.675, 16.582], [5.566, 8.991, 8.439], [0.784, 4.143, 9.703], [1.433, 9.106, 11.161], [8.841, 2.616, 13.67], [7.103, 7.134, 5.606], [3.588, 6.172, 14.168], [1.957, 2.213, 5.27], [6.714, 7.717, 14.532], [1.336, 4.87, 5.787], [5.809, 9.633, 9.906], [5.454, 10.312, 12.406], [3.132, 3.588, 11.105], [7.22, 1.16, 11.04], [2.65, 1.506, 9.729], [4.925, 1.669, 10.593], [4.709, 2.969, 18.328], [8.324, 7.492, 14.273], [8.269, 7.138, 20.122], [1.309, 7.249, 22.235], [4.832, 1.513, 15.72], [6.318, 1.725, 18.06], [8.309, 5.883, 23.711], [10.06, 4.584, 23.34], [4.812, 2.0, 22.238], [4.812, 5.88, 23.707], [9.833, 5.709, 19.659], [8.394, 1.731, 19.983], [6.507, 0.381, 16.212], [8.346, 8.43, 18.412], [6.558, 9.833, 23.337], [6.562, 4.587, 23.338], [10.323, 1.546, 17.906], [6.481, 0.355, 19.641], [6.558, 8.36, 21.945], [2.889, 9.435, 17.788], [1.308, 1.998, 22.239], [1.346, 6.752, 19.97], [1.308, 8.689, 23.76], [8.307, 0.631, 23.714], [2.614, 5.251, 15.657], [10.093, 0.328, 19.625], [10.057, 9.834, 23.338], [3.06, 3.11, 21.953], [10.06, 3.11, 21.952], [8.306, 8.69, 23.757], [4.813, 3.44, 23.764], [6.801, 9.673, 17.837], [3.553, 9.476, 14.574], [2.994, 9.217, 11.549], [2.774, 3.959, 19.296], [4.806, 0.631, 23.71], [10.06, 8.36, 21.948], [3.059, 8.361, 21.948], [10.369, 4.138, 18.634], [8.309, 7.248, 22.232], [3.217, 5.853, 19.511], [8.297, 1.135, 16.487], [4.808, 7.248, 22.233], [3.06, 4.584, 23.34], [1.274, 1.649, 20.098], [1.31, 5.879, 23.708], [4.8, 7.017, 20.114], [6.533, 5.932, 19.699], [9.929, 7.016, 18.166], [8.061, 4.62, 19.538], [1.205, 8.107, 18.192], [8.299, 9.72, 19.921], [8.31, 3.441, 23.764], [7.1, 6.722, 17.85], [10.057, 5.831, 21.752], [5.109, 4.685, 19.216], [8.31, 1.998, 22.24], [4.824, 9.798, 19.769], [1.309, 3.438, 23.767], [3.052, 0.582, 21.753], [9.995, 9.5, 17.951], [3.059, 5.833, 21.753], [10.055, 0.582, 21.754], [3.108, 0.187, 19.578], [4.809, 8.688, 23.761], [6.556, 0.582, 21.753], [1.368, 2.877, 18.413], [2.596, 6.377, 17.617], [1.306, 0.63, 23.712], [6.561, 5.832, 21.75], [6.562, 3.111, 21.95], [3.058, 9.836, 23.338], [2.988, 2.292, 15.783], [9.094, 4.242, 13.53], [6.311, 6.381, 15.458], [1.662, 0.78, 15.794], [9.951, 2.152, 14.803], [4.106, 3.948, 16.619], [8.761, 5.52, 16.076], [9.61, 5.735, 14.429], [3.086, 1.287, 12.438], [6.551, 9.189, 15.186], [9.608, 8.862, 13.458], [3.182, 3.396, 14.441], [1.274, 8.305, 16.142], [3.751, 10.129, 12.892], [5.586, 3.601, 14.689], [10.083, 0.816, 15.965], [8.398, 2.914, 18.098], [2.448, 9.595, 15.999], [9.768, 9.837, 14.972], [1.315, 9.569, 19.747], [4.784, 1.834, 20.111], [10.216, 6.961, 12.937], [6.758, 4.158, 16.872]]}, "structure_after_r2SCAN": {"cell_angstrom": [10.5, 10.5, 29.0], "elements": "O O O O O O O O O O Si O O Si O Si O Si Si Si O O Si O Si Si O O O O O O O O O Si Si Si Si O O O O Si Si Si Si O O O O O O Si O Si Si Si O Si Si O O O Si O O O O O O O Hf O O Hf O O O Hf Hf O Hf O Hf Hf Hf Hf O Hf O O Hf O O O Hf Hf Hf O O O O O O O O O O O O Hf Hf O Hf Hf O O O Hf O O Hf O O O O O Hf O O O O O O Hf O O Hf O O O O Hf Ti O O O O O O Ti O O Ti O O Ti Eu Ti Eu Ti O O O O O", "tags": "00000010100110011001011100111000000101111111001101010010101110101011111111121122221111221121212211222221111222121122121111112121212212212211222211111111111111111111111", "positions_angstrom": [[5.554, 1.892, 6.209], [6.562, 4.452, 5.701], [10.26, 9.547, 7.646], [0.335, 1.472, 8.765], [4.855, 10.169, 7.573], [3.696, 0.195, 5.233], [1.897, 3.59, 16.349], [0.95, 10.071, 5.32], [1.374, 7.61, 10.722], [6.982, 8.707, 7.674], [5.445, 3.518, 6.503], [0.973, 5.687, 14.906], [5.749, 5.047, 12.814], [2.313, 3.588, 6.137], [0.058, 5.784, 7.912], [4.519, 6.455, 9.757], [1.547, 5.36, 11.767], [0.138, 5.9, 6.297], [1.889, 1.726, 8.369], [4.917, 6.414, 12.819], [4.656, 7.613, 8.478], [9.78, 6.117, 10.467], [0.48, 6.532, 11.472], [8.451, 4.197, 9.407], [2.177, 0.62, 5.693], [10.296, 10.442, 8.975], [3.37, 1.812, 17.863], [7.557, 2.407, 14.15], [9.43, 1.924, 12.199], [8.821, 9.131, 5.616], [3.919, 3.954, 6.045], [5.776, 3.847, 8.093], [0.394, 7.495, 5.948], [2.238, 0.575, 7.301], [6.264, 9.827, 5.433], [5.93, 0.468, 10.849], [7.304, 8.705, 6.061], [3.478, 2.045, 10.979], [9.94, 5.013, 9.272], [5.905, 7.701, 13.149], [9.124, 10.481, 10.042], [5.956, 5.642, 9.817], [4.34, 6.844, 11.339], [2.181, 4.681, 10.422], [7.601, 5.665, 6.143], [6.919, 4.729, 8.897], [8.693, 0.689, 11.441], [0.768, 9.555, 12.409], [7.612, 5.646, 7.766], [3.149, 5.6, 9.45], [9.173, 5.46, 5.696], [8.551, 9.94, 12.483], [2.057, 3.175, 7.684], [10.387, 9.056, 6.104], [1.091, 9.861, 9.756], [5.102, 0.3, 6.089], [7.447, 5.878, 16.452], [5.566, 8.991, 8.439], [0.788, 4.155, 9.711], [1.607, 9.151, 11.064], [9.051, 2.734, 13.584], [7.103, 7.134, 5.606], [3.836, 6.285, 14.091], [1.957, 2.213, 5.27], [6.895, 7.891, 14.397], [1.336, 4.87, 5.787], [5.895, 9.673, 9.874], [5.598, 10.428, 12.35], [3.192, 3.607, 11.05], [7.293, 1.286, 10.974], [2.642, 1.502, 9.738], [4.968, 1.7, 10.491], [4.937, 3.165, 18.187], [8.504, 7.644, 14.173], [8.506, 7.347, 19.951], [1.559, 7.443, 22.046], [5.013, 1.585, 15.522], [6.522, 1.9, 17.844], [8.559, 6.077, 23.521], [10.309, 4.778, 23.15], [5.062, 2.194, 22.049], [5.062, 6.074, 23.518], [10.076, 5.908, 19.488], [8.627, 1.926, 19.802], [6.749, 0.575, 16.038], [8.595, 8.642, 18.254], [6.807, 10.026, 23.148], [6.812, 4.781, 23.148], [10.612, 1.728, 17.747], [6.733, 0.561, 19.45], [6.808, 8.554, 21.756], [3.148, 9.578, 17.688], [1.558, 2.192, 22.05], [1.606, 6.953, 19.801], [1.558, 8.883, 23.571], [8.557, 0.824, 23.525], [2.818, 5.376, 15.545], [10.345, 0.52, 19.458], [10.307, 10.028, 23.149], [3.31, 3.303, 21.764], [10.31, 3.304, 21.762], [8.556, 8.883, 23.568], [5.063, 3.634, 23.575], [7.061, 9.879, 17.684], [3.774, 9.432, 14.447], [3.182, 9.361, 11.346], [3.062, 4.124, 19.121], [5.056, 0.824, 23.52], [10.309, 8.553, 21.758], [3.309, 8.555, 21.758], [10.668, 4.327, 18.536], [8.559, 7.442, 22.043], [3.479, 6.021, 19.341], [8.568, 1.236, 16.362], [5.058, 7.442, 22.044], [3.31, 4.778, 23.151], [1.526, 1.84, 19.933], [1.56, 6.073, 23.519], [5.045, 7.208, 19.943], [6.775, 6.147, 19.523], [10.172, 7.22, 18.019], [8.314, 4.856, 19.348], [1.44, 8.295, 18.067], [8.555, 9.923, 19.756], [8.56, 3.635, 23.575], [7.329, 6.957, 17.691], [10.306, 6.025, 21.563], [5.359, 4.908, 19.019], [8.559, 2.191, 22.05], [5.08, 10.02, 19.622], [1.559, 3.632, 23.578], [3.302, 0.776, 21.564], [10.255, 9.695, 17.805], [3.309, 6.027, 21.564], [10.305, 0.776, 21.565], [3.35, 0.367, 19.413], [5.059, 8.882, 23.572], [6.806, 0.776, 21.564], [1.637, 3.054, 18.255], [2.84, 6.508, 17.462], [1.556, 0.823, 23.523], [6.811, 6.026, 21.561], [6.812, 3.305, 21.761], [3.308, 10.029, 23.149], [3.237, 2.417, 15.594], [9.245, 4.37, 13.456], [6.505, 6.542, 15.313], [1.924, 0.894, 15.634], [10.21, 2.279, 14.662], [4.331, 4.063, 16.458], [8.978, 5.681, 15.993], [9.812, 5.876, 14.328], [3.193, 1.341, 12.422], [6.744, 9.352, 15.072], [9.791, 8.997, 13.381], [3.413, 3.562, 14.27], [1.515, 8.462, 16.039], [3.893, 10.175, 12.792], [5.825, 3.809, 14.533], [10.35, 0.945, 15.856], [8.661, 3.133, 17.883], [2.726, 9.724, 15.881], [10.032, 9.936, 14.9], [1.548, 9.768, 19.603], [5.062, 2.044, 19.943], [10.381, 7.097, 12.862], [6.948, 4.368, 16.753]]}, "run_times": ["melt and quench of 2 cells with the learned potential PET-MAD, 64 runs (167 atoms): 2,162 to 5,588 s each on 4 vCPUs (AMD EPYC, Intel Xeon).", "r²SCAN relaxation in VASP, 128 runs (167 atoms): 905 to 18,581 s each on 16 vCPUs (AMD EPYC, Intel Xeon).", "HSE06 single point in VASP, 4 runs (167 atoms): 1,545 to 2,309 s each on 16 vCPUs (AMD EPYC)."]}